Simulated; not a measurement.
{"compound": "Ti(C12H23P)2Cl4", "formula": "C24H46Cl4P2Ti", "g_per_mol": 586.2, "ligands_with_charges_guessed_from_their_bond_lengths": {"C12H23P": "C1CCC(PC2CCCCC2)CC1, bound by 1 P", "Cl": "[Cl-], bound by 1 Cl"}, "crystal": "The start is a measured structure (at 203 K, Blackman et al., 2002, doi:10.1039/b203613b; COD 7011761). As it's used here, it's in P2_1/c and is made of molecules, with 2 C24H46Cl4P2Ti in a primitive cell.", "method": "Plane-wave PAW DFT in VASP 6.6.1, at 520 eV, without spin–orbit coupling. rev-vdW-DF2 relaxed the crystal, with its cell and in its starting symmetry unless a mode at Γ proved clearly unstable, and the free molecule. r²SCAN-D4, r²SCAN+rVV10 and, in all but the dearest crystals, PBE0-D4 are single points on those structures. The compound is taken to stay this crystal and to evaporate whole: melting, other crystal forms, the loss of a ligand and decomposition weren't calculated, so a value doesn't show that it can be sublimed. Each molecule is in a cube that keeps it over 9 Å from its images, with a dipole correction. The crystal's k-mesh is 2×2×2 for its energies, in a primitive cell of 10.1×11.0×13.1 Å, and repeats over at least 10.5 Å for its relaxation. PBE0's exact exchange is cut off at 7 Å in both phases. No larger or smaller molecule was tried in the vapour. Every method shares rev-vdW-DF2's harmonic vibrations. The crystal has no thermal expansion or disorder, which overstates the entropy of sublimation and the pressure. The gas is ideal, with one conformer and any mirror image. Above its melting point the real pressure is the liquid's, which is lower. The vibrations come from finite differences, of 0.007 Å in the gas and 0.007 Å in the crystal, in a cell of 308 atoms at one k-point, with Phonopy and no dipole–dipole correction. Imaginary modes count as real, and none as under 8 cm⁻¹. By our own approximation, each group that can turn has a weak further spring, so that its entropy tends to a free rotor's and doesn't grow without limit.", "known_errors": ["In a check against measurements, rev-vdW-DF2 met our marks for enthalpies and temperatures, but missed our mark for changes between like compounds. They're mostly halides, carbonyls, cyclopentadienyls and β-diketonates, with no amide or alkoxide. Some vibrations, single points and gases' shapes were redone after its first scores.", "On 69 measured crystals the enthalpy's mean error was 13% in rev-vdW-DF2, 13% in r²SCAN-D4, 19% in r²SCAN+rVV10 and 11% in PBE0-D4, with biases of +8%, +3%, +17% and +3%. Part of that is the measurements', as two of one compound differ by 13% on average, in the 39 that have several. In rev-vdW-DF2 the change between 92 like pairs was off by 14 kJ/mol (81% of its mean size), with the right sign in 40 of the 53 changes of 10 kJ/mol or more.", "On 29, the kelvins at which a measured pressure is reached were off by 8%, 12%, 8% and 12%, in that order of methods, and the pressures by a mean 1.0, 1.6, 1.0 and 1.7 powers of ten. For the 16 metal-organics, hypothetical packings included, log10 of the calculated pressure over the measured one averaged +1.2, +1.9, +0.1 and +2.4, and 9 M(acac)3's entropies of sublimation were 12 to 20% too high, which r²SCAN+rVV10's high enthalpies offset.", "Hypothetical packings were off by 24% in 25 enthalpies and 15% in 6 temperatures, in rev-vdW-DF2. The worst temperature, ZrBr4's, was off by -44%.", "A second DFT program, our DFT code, repeated 44 early crystals' static energies on the same structures. It differed by a mean 1.5% in r²SCAN+rVV10, but was always lower in rev-vdW-DF2: by 4 to 7% for compounds with carbon, and by up to 18% for halides.", "In small crystals, 680 eV (six tested) or finer grids (five) moved the static energies by 0.6% at most. Another 3 Å on the least vacuum and the mesh's least repeat (eleven) moved them by up to 0.3%, or 2% in SbI3. A larger cell for the vibrations moved six crystals' entropies by up to 1.6%, and their lowest optical modes by up to 7%, but in 39 whose first cell had forces of over 0.04 eV/Å it moved the entropy by up to 6%, and in 17 of those a low mode by 10 to 58%. ", "For a random 30 early molecules of over 35 atoms, a longer search of the gas's shapes, from another seed, gained at most 0.6 kJ/mol (0.3% of the static energy). "], "spin": {"net_unpaired_electrons": "0", "about": "The lowest that was found in r²SCAN, for the molecule in its starting shape. It's held in both phases, with the crystal's molecules parallel.", "others_in_kJ_per_mol_above_it": {"2": 217}}, "sublimation": [{"change": "Ti(C12H23P)2Cl4, crystal → Ti(C12H23P)2Cl4, gas", "static_energy_kJ_per_mol": {"rev-vdW-DF2": 212.6, "r²SCAN-D4": 178.6, "r²SCAN+rVV10": 210.9, "PBE0-D4": 173.5, "range": "39.1 kJ/mol, 20% of their mean size"}, "enthalpy_at_298_K_kJ_per_mol": {"rev-vdW-DF2": 210.1, "r²SCAN-D4": 176.1, "r²SCAN+rVV10": 208.4, "PBE0-D4": 171.0, "range": "39.1 kJ/mol, 20% of their mean size"}, "entropy_at_298_K_and_1_bar_J_per_mol_K": 300, "zero_point_change_kJ_per_mol": -2.6}], "vapour_pressure_over_the_crystal": {"°C": [25, 275, 325, 375], "log10_Pa": {"r²SCAN-D4": [-10.2, 3.8, 5.1, 6.3], "r²SCAN+rVV10": [-15.8, 0.7, 2.3, 3.7], "PBE0-D4": [-9.3, 4.3, 5.6, 6.7]}, "K_at_which_it_is_133_Pa_(1_Torr)": {"rev-vdW-DF2": 597, "r²SCAN-D4": 498, "r²SCAN+rVV10": 592, "PBE0-D4": 484, "range": "113 K, 21% of their mean size"}}, "parts_of_the_first_static_energy_kJ_per_mol": {"parting_the_rigid_molecules_in_rev-vdW-DF2": 219.9, "their_relaxing_in_the_gas_in_rev-vdW-DF2": -7.3, "the_D4_term_of_r²SCAN-D4": 120.7, "the_D4_term_of_PBE0-D4": 194.4}, "in_rev-vdW-DF2": {"mean_bonds_Å": {"measured": {"Ti–Cl": 2.286, "Ti–P": 2.637}, "relaxed_crystal": {"Ti–Cl": 2.301, "Ti–P": 2.641}, "gas": {"Ti–Cl": 2.298, "Ti–P": 2.649}}, "crystal": {"density_g_per_cm3": 1.377, "short_contacts_between_molecules_Å": {"H···H": 2.09, "Cl···H": 2.81, "C···H": 2.85}, "lowest_optical_modes_at_Γ_cm-1": "33 37 44 45 50 51 52 53 57 57 57 63", "space_group": "P2_1/c", "hall_symbol": "-P 2ybc", "cell_Å_and_degrees": [10.964, 10.1, 13.148, 90.0, 103.859, 90.0], "fractional_sites": "Ti 0.0000 0.0000 0.0000; Cl 0.0640 0.1642 0.1225; Cl 0.1642 0.8713 0.0894; P 0.1415 0.0952 0.8804; C 0.4514 0.8369 0.7775; C 0.2306 0.5302 0.0020; C 0.3645 0.7725 0.8386; C 0.4842 0.9791 0.8143; C 0.3408 0.4357 0.0059; C 0.1268 0.5084 0.9024; C 0.2467 0.8562 0.8334; C 0.3669 0.0632 0.8117; C 0.2978 0.2908 0.9972; C 0.0822 0.3641 0.8938; C 0.2828 0.9968 0.8749; C 0.1935 0.2702 0.8971; H 0.4039 0.8368 0.6931; H 0.5384 0.7785 0.7861; H 0.2627 0.6340 0.0073; H 0.1914 0.5129 0.0711; H 0.4152 0.7602 0.9218; H 0.3366 0.6725 0.8079; H 0.5426 0.0268 0.7671; H 0.5425 0.9772 0.8957; H 0.4146 0.4501 0.0787; H 0.3846 0.4589 0.9403; H 0.1621 0.5341 0.8326; H 0.0469 0.5752 0.9020; H 0.1858 0.8083 0.8780; H 0.1923 0.8624 0.7509; H 0.3124 0.0759 0.7297; H 0.3960 0.1628 0.8421; H 0.3784 0.2252 0.9977; H 0.2620 0.2638 0.0661; H 0.0097 0.3486 0.8206; H 0.0387 0.3407 0.9592; H 0.3355 0.9881 0.9579; H 0.2316 0.2929 0.8282; H 0.0739 0.0951 0.7734"}, "gas": {"Ti(C12H23P)2Cl4": {"search": "The learned potential OrbMol-v2 relaxed 32 shaken starts, with any groups turned, and no other isomer tried. DFT relaxed the shape that it has in the crystal's start, and the potential's lowest. The second ended lower, by 4.8 kJ/mol.", "ligand_atoms_at_bonding_distance": "Ti has 4 Cl and 2 P", "dipole_D": 0.99, "symmetry_within_0.3_Å": {"symmetry_number": 1, "is_chiral": true}, "lowest_modes_cm-1": "17 23 24 28 44 46 52 55 59 60 71 72", "structure_Å": "Ti 0.308 -0.077 -0.201; Cl 2.369 0.049 -1.190; Cl -0.356 -1.669 -1.717; Cl -1.891 0.227 0.426; Cl 1.040 1.062 1.659; P -0.124 2.121 -1.614; P 0.905 -2.205 1.262; C -2.259 5.975 0.046; C -1.130 0.248 -5.795; C 4.905 -2.707 3.692; C -3.324 -3.223 3.010; C -2.040 4.782 0.978; C -2.640 5.504 -1.359; C -2.218 1.054 -5.081; C 0.242 0.903 -5.617; C 4.697 -1.451 2.842; C 3.602 -3.117 4.382; C -2.219 -2.811 3.986; C -2.770 -4.129 1.907; C -0.991 3.815 0.417; C -1.596 4.537 -1.935; C -1.892 1.237 -3.594; C 0.587 1.071 -4.133; C 3.569 -1.641 1.823; C 2.463 -3.314 3.372; C -1.056 -2.127 3.257; C -1.620 -3.447 1.157; C -1.376 3.341 -0.995; C -0.506 1.879 -3.414; C 2.259 -2.052 2.519; C -0.510 -3.028 2.136; H -1.328 6.570 -0.009; H -3.038 6.644 0.449; H -1.371 0.143 -6.866; H -1.100 -0.774 -5.373; H 5.248 -3.533 3.041; H 5.698 -2.542 4.439; H -4.143 -3.728 3.548; H -3.757 -2.315 2.548; H -2.994 4.238 1.109; H -1.730 5.122 1.979; H -2.761 6.364 -2.039; H -3.619 4.992 -1.319; H -3.199 0.562 -5.187; H -2.309 2.048 -5.561; H 0.241 1.894 -6.111; H 1.024 0.304 -6.112; H 4.446 -0.599 3.501; H 5.628 -1.179 2.317; H 3.744 -4.042 4.964; H 3.309 -2.330 5.102; H -2.618 -2.136 4.761; H -1.844 -3.710 4.511; H -2.409 -5.074 2.357; H -3.565 -4.401 1.194; H -0.870 2.953 1.088; H -0.008 4.325 0.373; H -0.636 5.072 -2.072; H -1.922 4.201 -2.932; H -2.671 1.852 -3.111; H -1.904 0.255 -3.089; H 1.566 1.565 -4.016; H 0.678 0.076 -3.665; H 3.419 -0.718 1.245; H 3.857 -2.428 1.100; H 2.706 -4.166 2.707; H 1.540 -3.580 3.910; H -0.257 -1.874 3.975; H -1.404 -1.175 2.819; H -1.210 -4.118 0.383; H -2.004 -2.557 0.632; H -2.317 2.763 -0.915; H -0.524 2.894 -3.858; H 1.945 -1.216 3.174; H -0.093 -3.948 2.590; H 1.043 2.935 -1.685; H 1.394 -3.276 0.462"}}}, "run_times": ["r²SCAN single point on a molecule, to choose its spin, in VASP, 2 runs (77 atoms): 73 to 120 s each on 32 vCPUs (Intel Xeon).", "rev-vdW-DF2 relaxation of a crystal and its cell in VASP (154 atoms): 539 s on 16 vCPUs (AMD EPYC).", "rev-vdW-DF2 force constants of a crystal by finite differences in VASP, 13 runs (308 atoms): 2,490 to 3,178 s each on 32 vCPUs (AMD EPYC, Intel Xeon).", "phonons and free energies from the force constants, in Phonopy (154 atoms): 7 s on 4 vCPUs (AMD EPYC).", "single points on a crystal, up to r²SCAN+rVV10, in VASP (154 atoms): 855 s on 16 vCPUs (AMD EPYC).", "single points on a crystal, up to PBE0, in VASP (154 atoms): 4,304 s on 32 vCPUs (AMD EPYC).", "rev-vdW-DF2 single point on a molecule in its crystal's shape, in VASP (77 atoms): 177 s on 32 vCPUs (AMD EPYC).", "a search of a molecule's shapes, with the learned potential OrbMol-v2 (77 atoms): 364 s on 8 vCPUs (AMD EPYC).", "rev-vdW-DF2 relaxation of a molecule in VASP, 2 runs (77 atoms): 898 to 1,004 s each on 32 vCPUs (AMD EPYC, Intel Xeon).", "rev-vdW-DF2 force constants of a molecule by finite differences in VASP, 20 runs (77 atoms): 1,814 to 4,198 s each on 32 vCPUs (AMD EPYC, Intel Xeon).", "single points on a molecule, up to r²SCAN+rVV10, in VASP (77 atoms): 987 s on 32 vCPUs (AMD EPYC).", "single points on a molecule, up to PBE0, in VASP (77 atoms): 1,597 s on 32 vCPUs (Intel Xeon)."]}